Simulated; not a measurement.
{"formula": "Lu2FeGa8", "space_group": "P4/mmm", "property": "magnetic moments under pressure", "method": {"name": "r²SCAN, from cells of slightly less and more volume with the shape and atoms relaxed, at 0 K", "program": "dft", "known_error": "In our tests of r²SCAN on three strongly magnetic metals, the net moment's fall with pressure was within 12% of the measured one in two of them, but three times too small in YFe₂, and in 29 crystals whose d ln m/d ln V was 1 or more, another meta-GGA found no magnetic order in half, and typically differed by a factor of two in the rest."}, "notes": ["The remaining notes are on the crystal's structure and ground state.", "r²SCAN puts the magnetic metals Cr, Fe and Co too low in energy beside many of their compounds, so one that has been made can seem unstable, most of all where that element is among its competing phases.", "r²SCAN can give a metal moments that are too large, or that the real one lacks, and can choose the wrong order."], "structure": {"cell": {"a": 4.161, "c": 10.928}, "sites": [["Lu", "2g", 0, 0, 0.3088], ["Fe", "1a", 0, 0, 0], ["Ga", "2e", 0, 0.5, 0.5], ["Ga", "2h", 0.5, 0.5, 0.307], ["Ga", "4i", 0, 0.5, 0.1196]], "relaxed_in": "r²SCAN", "starting_structure": "a calculated one from the Materials Project"}, "values": {"log_moment_slope_with_log_volume": 1.8, "hydrostatic_bulk_modulus_GPa": 82.4}, "ground_state": {"method": "r²SCAN", "program": "dft", "energy_above_hull_meV_per_atom": 4, "magnetic_order": "antiferromagnetic"}, "notes_on_the_results": {"notes": ["With 2% less and more volume (steps of 0.02 in ln V), and the shape and atoms relaxed, in the same magnetic order, the pressure changes by +1.73 and −1.56 GPa, which is a bulk modulus of 82.4 GPa. Each 1% of volume changes a by 0.36% and c by 0.28%.", "The integral of the spin density's size, which is 0.24 μB per atom, changes by −3.67% when squeezed and by +3.55% when stretched, so d ln m/d ln V is 1.80."]}, "run_times": {"this_property": ["r²SCAN relaxation in a fixed cell, 5 runs (22 atoms, 243 k-points, spin-polarised): from 31 s (1 step) to 50 s (3 steps) on 16 vCPUs (AMD EPYC), summing to 3.1 min."]}}